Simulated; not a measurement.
{"formula": "PrAs", "space_group": "Fm-3m", "property": "relaxed structure and ground state", "method": {"name": "optB88-vdW", "program": "VASP 6.6.1", "in_general": "The crystal is relaxed with density functional theory in VASP, a plane-wave PAW code, using optB88-vdW, a nonlocal van der Waals functional, with spin. DFT starts from a learned potential's guess (PET-MAD or PET-OMat) where that lies near the starting structure, and from the starting structure too where the guess goes far. A few collinear magnetic orders are tried wherever a moment survives, and the relaxation keeps the starting symmetry unless such an order lowers it. All this is at 0 K, for perfectly ordered crystals, without zero-point energy, spin–orbit coupling or a Hubbard U. VASP gives the energies, forces and stresses, and our own optimiser moves the atoms and the cell, with the stress corrected for the finite cutoff.", "caveats": ["Holding 4f in the core can leave false steps in formation energy against La and Lu, which keep it in the valence. We haven't measured them in optB88-vdW. A frozen 4f shell overstates the lanthanides' contraction. In our r²SCAN tests against measured cells, insulators' volumes were typically 2% too large with Pr or Nd and 1 to 2% too small with Dy to Tm, against 0.5% too large with Y, La or Lu.", "Our PAW files hold the 4f electrons of Pr in the core, as those of a trivalent ion, so its 4f moments and levels are left out unless a method treats that shell by name."]}, "notes": ["Pr is calculated as trivalent, with its 4f electrons held in the core, so their moment and levels are left out.", "Holding 4f in the core can leave false steps in formation energy against La and Lu, which keep it in the valence. We haven't measured them in optB88-vdW. A frozen 4f shell overstates the lanthanides' contraction. In our r²SCAN tests against measured cells, insulators' volumes were typically 2% too large with Pr or Nd and 1 to 2% too small with Dy to Tm, against 0.5% too large with Y, La or Lu."], "structure": {"cell": {"a": 6.078}, "sites": [["Pr", "4a", 0, 0, 0], ["As", "4b", 0.5, 0.5, 0.5]], "relaxed_in": "optB88-vdW", "starting_structure": "a measured one from the Crystallography Open Database", "before_relaxation": {"space_group": "Fm-3m", "cell": {"a": 5.997}, "sites": [["Pr", "4a", 0, 0, 0], ["As", "4b", 0.5, 0.5, 0.5]]}}, "values": {"volume_Å3_per_atom": 28.06, "density_g_per_cm3": 6.39, "formation_energy_eV_per_atom": -1.578, "band_gap_eV": 0.0, "magnetic_order_without_4f_moments": "none"}, "measured": ["Measured at an unlisted temperature: a = 5.997 Å (Wyckoff, Crystal Structures, volume 1, 1963; COD 9008698). The relaxed volume is 4.1% larger."], "notes_on_the_results": {"notes": ["Relaxed PrAs: space group Fm-3m, 2 atoms in the primitive cell, 28.06 Å³ per atom, 6.39 g/cm³", "Neighbours: Pr has 6 As at 3.04 Å [PrAs₆ octahedron]. As has 6 Pr at 3.04 Å.", "Formation energy: −1.578 eV per atom, from double hcp Pr (space group P6_3/mmc) and grey As (space group R-3m).", "Magnetism: no moments. No lower state came from starting with parallel spins. Pr's 4f moment is left out, since its 4f electrons are held in the core.", "Band gap (optB88-vdW): none, so it is a metal. Its electrons could fill whole bands, but these overlap the next by at least 0.70 eV. The density of states at the Fermi level, averaged over about 0.1 eV, is 0.11 per eV per atom."]}, "run_times": {"this_calculation": ["VASP, optB88-vdW single point, 3 runs (2 atoms, light settings): from 10 s (9×9×9 k-mesh) to 22 s (9×9×9 k-mesh, spin-polarised) on 16 vCPUs, summing to 46 s.", "The learned potential PET-OMat, finite-difference Hessian to precondition DFT's relaxation, 2 runs (2 atoms): 12 to 13 s each on 4 vCPUs (AMD EPYC).", "VASP, optB88-vdW relaxation, 2 runs (2 atoms, 3 steps): 36 s (9×9×9 k-mesh) and 54 s (2,000 k-points) on 16 vCPUs (AMD EPYC).", "VASP, optB88-vdW single point with band energies (2 atoms, 9×9×9 k-mesh, bands at 72 k-points): 20 s on 16 vCPUs (AMD EPYC).", "Together these used 43 vCPU-minutes."]}}